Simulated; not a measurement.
{"conductor": "Al3Zr (D023)", "grain_boundary": "asymmetric 81° boundary (4 -1 -3)/(2 -1 -15)", "series": ["Asymmetric high-angle grain boundaries in Al3Zr (D023)"], "method_of_the_energies": "Plane-wave PAW DFT in our DFT code, at 0 K, without vibrations or spin–orbit coupling. The periodic cell has 248 atoms, and two boundaries about 15 Å apart, which an inversion makes alike. r²SCAN relaxed its atoms (to 0.015 eV/Å, on a coarser mesh, and without the program's test for saddles) and its third vector. The energies are single points on a mesh of 16 k-points in the whole zone, in a single layer along the normal, with a Gaussian smearing of 0.15 eV extrapolated to none, and with the search for lower electronic states on. Those in PBEsol and RPBE are on r²SCAN's structures, scaled evenly to each method's own bulk volume. The plane waves fade out smoothly around 450 eV in r²SCAN, 450 eV in PBEsol and 450 eV in RPBE. The boundary's energy is the excess over the perfect crystal, strained as each grain is, on the same k-points in the plane, so that much of their error cancels.", "method_of_the_resistance": "Landauer transmission at zero bias between two semi-infinite perfect crystals, from plane-wave PAW DFT in our DFT code, in r²SCAN, PBEsol and LAK (the meta-GGA of Lebeda, Aschebrock and Kümmel), all on one structure. The junction's potential comes from a slab of 374 atoms, with about 15 Å or more of each crystal, k-points that span 38 Å or more, a Gaussian smearing of 0.1 eV and no search for lower electronic states. Each crystal's potential comes from a bulk run of its own. The plane waves fade out smoothly around 300 eV in r²SCAN, 300 eV in PBEsol and 570 eV in LAK. The conductance per area, G, is averaged over the electrons' energies at 300 K, with the atoms at rest, and is summed over 38 inequivalent k-points in r²SCAN, on a fixed mesh of 12×6. With G₁ and G₂ the perfect crystals' ballistic conductances, the specific resistance is 1/G − (1/G₁ + 1/G₂)/2, a formula that takes the arriving electrons' directions to be randomised. 1 fΩ m² is 10⁻¹⁵ Ω m². The junction is one boundary of the periodic cell, cut midway to the next on each side, and not relaxed again. The program's second, refined self-consistent run was left out.", "structure_found_by": "Learned potentials only proposed the structures. 4 independent searches, and one more from their best, made 20,896 trials on the learned NEP89 and PET-MAD-XS, many with annealing, that varied the grains' slide and the boundary's number of atoms, and exchanged unlike atoms, at the crystal's own composition. The learned PET-MAD ranked the best, and another learned potential annealed the lowest again. r²SCAN relaxed 19 candidates, and this is the lowest that ended soundly, as the relaxation's mesh ranked them. No larger repeat was tried, and the search kept the boundary to a layer about 10 Å thick.", "tests": "These tests began from our usual meshes, which have a single layer of k-points along the normal. We tested one randomly drawn high-angle boundary in each of nine conductors, in r²SCAN. Grains about 1.7 times as thick changed the energy by at most 3%. Outside MoSi2, they changed the resistance by 4% in Cu and by under 2% in the rest. In six, 18 Å of each crystal in place of 11, and a finer sum over k-points, each changed the resistance by under 1%. MoSi2's changed by 7% with a longer slab and by 2% with a finer sum. Searches twice as long, from other seeds, changed the energy by at most 1.9% for eight boundaries in elemental metals and eight in compounds, but two of their resistances by 5 and 9%. For one boundary each in CoAl, RhAl, IrAl, NiSi and NiSi2, 22 Å of each crystal in place of 15 changed the resistance by at most 0.4%, though a crystal's potential had strayed by up to 0.5 eV. On 15 ordered grain boundaries in 11 conductors, 25 Å of each crystal in the slab changed the resistance by at most 0.5%. As a second code, SIESTA with TBtrans repeated 21 of our smaller general boundaries and faults in PBEsol, on the same structures and by the same formula. Of those, 9 had guests, and all were drawn at random. Our DFT code's whole resistance differed from SIESTA's by a median 0.9%, and by at most 19%.", "lab_check": "We found no usable measurement of the resistance of a boundary or fault in such a compound. On elemental metals' clean boundaries this method missed its lab check, as in earlier studies, since real polycrystals resisted up to several times as much. These energies haven't been compared with measurements.", "geometry": {"chosen": "At random, from the boundaries with unlike planes on the two sides that fit a small periodic cell, are turned by over 15° and lie over 10° from a symmetric one. It stands for a general boundary, but isn't a draw from a real film's.", "lower grain": {"plane": "(4 -1 -3)", "along_x": "[-1 -1 -1]"}, "upper grain": {"plane": "(2 -1 -15)", "along_x": "[-1 -2 0]"}, "disorientation_deg": 81, "that_smallest_equivalent_rotation's_axis_from_the_boundary's_normal_deg": 39, "largest_strain_of_either_grain_in_the_plane_percent": 0.69, "r²SCAN_lattice_constants_A": [4.002, 4.002, 17.224]}, "energy_J_m2": {"r²SCAN": 1.24, "PBEsol": 1.23, "RPBE": 1.09}, "resistance": {"r²SCAN": {"specific_resistance_fOhm_m2": 3.25, "conductance_per_fOhm_m2": 0.1702, "perfect_crystal's_ballistic_conductance_per_fOhm_m2": {"lower grain": 0.431, "upper grain": 0.342}, "percent_of_channels_reflected": {"lower grain": 60.5, "upper grain": 50.3}, "percent_that_must_reflect_for_want_of_a_channel_at_the_same_wavevector_of_this_cell": {"lower grain": 22.0, "upper grain": 2.0}, "change_in_the_resistance_on_every_other_k_point_percent": 2.2}, "PBEsol": {"specific_resistance_fOhm_m2": 3.2, "conductance_per_fOhm_m2": 0.172, "perfect_crystal's_ballistic_conductance_per_fOhm_m2": {"lower grain": 0.436, "upper grain": 0.341}, "percent_of_channels_reflected": {"lower grain": 60.6, "upper grain": 49.6}, "percent_that_must_reflect_for_want_of_a_channel_at_the_same_wavevector_of_this_cell": {"lower grain": 23.0, "upper grain": 2.0}, "change_in_the_resistance_on_every_other_k_point_percent": 2.5}, "LAK": {"specific_resistance_fOhm_m2": 3.24, "conductance_per_fOhm_m2": 0.1711, "perfect_crystal's_ballistic_conductance_per_fOhm_m2": {"lower grain": 0.43, "upper grain": 0.346}, "percent_of_channels_reflected": {"lower grain": 60.2, "upper grain": 50.6}, "percent_that_must_reflect_for_want_of_a_channel_at_the_same_wavevector_of_this_cell": {"lower grain": 21.0, "upper grain": 2.0}, "change_in_the_resistance_on_every_other_k_point_percent": 2.3}}, "its_range_across_methods_as_percent_of_their_mean": 1.6, "resistivity_that_one_such_boundary_across_a_line_every_10_nm_would_add_uOhm_cm": {"r²SCAN": 32.5, "PBEsol": 32.0, "LAK": 32.4}, "resistance_over_that_of_a_wall_that_scatters_every_electron_at_random": {"r²SCAN": 1.2, "PBEsol": 1.2, "LAK": 1.2}, "copper_by_the_same_methods": {"of": "the mean of six asymmetric high-angle grain boundaries", "specific_resistance_fOhm_m2": {"r²SCAN": 0.185, "PBEsol": 0.184, "LAK": 0.19}, "this_one's_over_that": {"r²SCAN": 18, "PBEsol": 17, "LAK": 17}}, "another_form_of_this_boundary": {"about": "In r²SCAN, the highest form on which one of the searches ended, as the relaxation's mesh ranked them.", "energy_J_m2": 1.25, "specific_resistance_fOhm_m2": 3.42}, "the_boundary": {"about": "In r²SCAN, against the perfect crystal with as many atoms. An atom is disturbed if its dozen or so nearest neighbours lie, as a root mean square, over 0.28 Å from their places on either side, where one of the wrong element counts as missing.", "repeat's_area_A2": 143.4, "excess_volume_A3_per_A2": 0.39, "disturbed_atoms_per_nm2": 33.5, "thickness_of_their_layer_A": 8.2, "change_in_pairs_within_3.51_A_per_nm2": {"Al–Al": -12.6, "Al–Zr": -9.1, "Zr–Zr": 2.8}, "shortest_distances_A": {"Al–Al": {"here": 2.51, "in_the_bulk": 2.83}, "Al–Zr": {"here": 2.7, "in_the_bulk": 2.83}, "Zr–Zr": {"here": 3.09, "in_the_bulk": 4.0}}, "roomiest_hole's_distance_to_its_atoms_A": {"here": 2.37, "in_the_bulk": 2.02}}, "structure": {"repeat_in_the_plane_A": [[9.0065, 0.0, 0.0], [-4.445, 15.9222, 0.0]], "lower_crystal": {"fills_the_heights_below_A": -0.059, "vectors_A": [[-9.0065, 0.0, 0.0], [4.445, -15.9222, 0.0], [0.8911, -3.7899, 0.9577]], "atoms_A": [["Zr", -3.709, 7.04, -2.256], ["Zr", -16.096, 3.567, -4.448], ["Al", -2.222, 7.961, 0.0], ["Al", -2.228, 9.475, -2.394], ["Al", -6.283, 6.823, -0.719], ["Al", -6.288, 8.337, -3.112], ["Al", -7.861, 5.875, -2.992], ["Al", -11.945, 4.731, -3.713]]}, "atoms_between_A": [["Al", -2.222, 7.961, 0.0], ["Al", 5.171, 5.482, 0.113], ["Al", 3.609, 3.036, 0.221], ["Zr", 1.92, 0.55, 0.333], ["Al", 5.006, 14.028, 0.503], ["Zr", 3.543, 11.59, 0.637], ["Al", 1.846, 9.105, 0.737], ["Al", 0.273, 6.63, 0.858], ["Al", 7.663, 4.163, 0.962], ["Al", 6.075, 1.7, 1.084], ["Al", 0.068, 15.166, 1.196], ["Zr", -1.634, 12.676, 1.301], ["Al", 5.916, 10.229, 1.422], ["Zr", 4.417, 7.802, 1.542], ["Al", 2.736, 5.315, 1.67], ["Al", 1.134, 2.864, 1.763], ["Al", 8.53, 0.379, 1.913], ["Al", 2.524, 13.825, 2.096], ["Al", 0.977, 11.395, 2.182], ["Zr", -0.71, 8.871, 2.251], ["Al", 6.782, 6.449, 2.428], ["Zr", 5.311, 4.016, 2.558], ["Al", 3.623, 1.54, 2.63], ["Al", -2.434, 14.989, 2.734], ["Al", 4.984, 12.471, 2.937], ["Al", 3.425, 10.053, 3.025], ["Al", 1.856, 7.585, 3.119], ["Zr", 0.134, 5.053, 3.206], ["Al", 7.636, 2.656, 3.404], ["Zr", 6.196, 0.235, 3.527], ["Al", 0.093, 13.692, 3.614], ["Al", -1.427, 11.202, 3.656], ["Al", 5.897, 8.699, 3.777], ["Al", 4.363, 6.302, 4.003], ["Al", 2.744, 3.8, 4.027], ["Zr", 0.995, 1.353, 4.083], ["Al", 4.105, 14.765, 4.36], ["Al", 0.999, 9.836, 4.574], ["Zr", 2.648, 12.348, 4.608], ["Al", -0.735, 7.368, 4.688], ["Al", 6.743, 4.919, 4.874], ["Al", 3.593, 0.047, 4.974], ["Al", 5.17, 2.472, 4.992], ["Zr", -2.51, 13.408, 5.05], ["Al", 1.865, 5.964, 5.318], ["Zr", 3.608, 8.649, 5.482], ["Al", 0.235, 3.579, 5.731], ["Al", -2.399, 10.196, 5.819], ["Al", 0.019, 12.184, 5.904], ["Al", 7.642, 1.12, 5.912], ["Al", 5.948, 7.22, 6.115], ["Al", 1.752, 14.774, 6.146], ["Al", 2.649, 2.323, 6.34], ["Al", -3.436, 15.888, 6.395], ["Zr", 4.328, 4.774, 6.489], ["Al", 0.964, 8.03, 6.663], ["Al", 4.647, 11.525, 6.72], ["Zr", -0.91, 5.784, 7.163], ["Al", -0.838, 14.492, 7.182], ["Zr", 2.015, 10.581, 7.367], ["Zr", 5.012, 1.219, 7.627], ["Al", -3.366, 13.797, 7.779], ["Al", -0.673, 9.886, 7.812], ["Al", 7.662, 2.886, 7.857], ["Al", 1.939, 5.622, 7.922], ["Al", 2.989, 13.233, 7.938], ["Zr", 5.68, 9.088, 8.26], ["Al", 3.019, 8.198, 8.563], ["Al", 0.22, 12.395, 8.622], ["Al", 2.149, 0.765, 8.665], ["Zr", 3.872, 15.847, 8.773], ["Al", 5.701, 4.136, 8.875], ["Al", -2.399, 11.682, 9.058], ["Al", 3.14, 3.305, 9.075], ["Al", 1.202, 15.009, 9.341], ["Zr", 0.315, 7.594, 9.354], ["Al", 3.925, 10.972, 9.468], ["Al", 6.604, 6.76, 9.62], ["Al", 0.345, 2.464, 9.857], ["Zr", -1.475, 14.24, 9.931], ["Al", 1.23, 10.157, 10.046], ["Zr", 3.865, 5.987, 10.154], ["Al", 6.562, 1.768, 10.215], ["Al", 4.805, 13.591, 10.39], ["Al", -1.536, 9.404, 10.494], ["Al", 1.182, 5.195, 10.557], ["Al", 3.947, 1.02, 10.708], ["Zr", 2.115, 12.742, 10.75], ["Al", 4.785, 8.616, 10.913], ["Zr", 7.523, 4.483, 11.093], ["Al", 1.158, 0.247, 11.246], ["Al", -0.601, 12.038, 11.396], ["Al", 2.111, 7.861, 11.456], ["Al", 4.814, 3.684, 11.527], ["Al", 3.026, 15.455, 11.67], ["Zr", 5.681, 11.222, 11.742], ["Al", -0.62, 7.099, 11.93], ["Zr", 2.111, 2.992, 12.077], ["Al", 0.337, 14.684, 12.188], ["Al", 2.996, 10.548, 12.322], ["Al", 5.706, 6.344, 12.365], ["Al", -0.611, 2.179, 12.521], ["Zr", 0.302, 9.703, 12.686], ["Al", -2.392, 13.926, 12.694], ["Al", 3.013, 5.588, 12.848], ["Zr", 5.682, 1.486, 13.093], ["Al", 3.904, 13.194, 13.147], ["Al", -2.403, 9.014, 13.26], ["Al", 0.293, 4.825, 13.344], ["Al", 2.973, 0.677, 13.481], ["Zr", 3.908, 8.196, 13.614], ["Al", 1.211, 12.44, 13.635], ["Al", 6.601, 4.089, 13.813], ["Zr", 0.261, -0.018, 14.092], ["Al", -1.495, 11.671, 14.117], ["Al", 1.205, 7.511, 14.217], ["Al", 3.888, 3.331, 14.311], ["Al", 2.118, 15.097, 14.461], ["Al", 4.815, 10.931, 14.581], ["Zr", -1.501, 6.683, 14.589], ["Al", 1.187, 2.582, 14.802], ["Al", 2.11, 10.175, 15.059], ["Zr", -0.586, 14.409, 15.061], ["Al", 4.801, 5.999, 15.15], ["Al", 7.483, 1.835, 15.298]], "upper_crystal": {"fills_the_heights_above_A": 15.354, "vectors_A": [[-9.0065, 0.0, 0.0], [4.445, -15.9222, 0.0], [3.5977, -1.5042, 0.9655]], "atoms_A": [["Zr", 0.271, -0.019, 14.062], ["Zr", 0.237, -7.097, 3.016], ["Al", -0.63, -0.422, 16.746], ["Al", -1.523, 1.835, 15.298], ["Al", -0.64, -2.742, 13.126], ["Al", -1.534, -0.485, 11.677], ["Al", 0.259, -2.393, 10.357], ["Al", 0.249, -4.723, 6.721]]}}, "notes_on_the_results": {"doubts": ["In r²SCAN another form, within 0.01 J/m² of this one, resists 5% more."]}, "run_times": ["r²SCAN relaxation of the bulk, in our DFT code (8 atoms): 280 s on 16 vCPUs (Intel Xeon).", "r²SCAN relaxation of the two strained crystals, in our DFT code (8 atoms): 1,213 s on 16 vCPUs (Intel Xeon 6975P-C).", "search for the boundary's low forms, on the learned potentials NEP89, PET-MAD-XS and PET-MAD, 5 runs: 6,240 to 6,288 s each on 32 vCPUs (AMD EPYC, Intel Xeon).", "anneals by molecular dynamics, and relaxations with a learned potential, and not DFT, 3 runs (248 to 272 atoms): 585 to 745 s each on one shared H100.", "r²SCAN relaxation of a form of the boundary, in our DFT code, 19 runs (248 to 272 atoms): 11 to 36 s each on one H100.", "r²SCAN single points of the grains' perfect crystals, in our DFT code, 2 runs (8 atoms): 9 to 15 s each on one H100.", "r²SCAN single point of the bicrystal, in our DFT code, 2 runs (248 to 264 atoms): 40 to 43 s each on one H100.", "PBEsol relaxation of the bulk, in our DFT code (8 atoms): 26 s on one H100.", "PBEsol single point of the bicrystal, in our DFT code (248 atoms): 21 s on one H100.", "PBEsol single points of the grains' perfect crystals, in our DFT code (8 atoms): 11 s on one H100.", "RPBE relaxation of the bulk, in our DFT code (8 atoms): 16 s on one H100.", "RPBE single point of the bicrystal, in our DFT code (248 atoms): 41 s on one H100.", "RPBE single points of the grains' perfect crystals, in our DFT code (8 atoms): 14 s on one H100.", "r²SCAN transmission in our DFT code, 2 runs (374 to 383 atoms): 135 to 151 s each on one H100.", "PBEsol transmission in our DFT code (374 atoms): 128 s on one H100.", "LAK transmission in our DFT code (374 atoms): 594 s on one H100."]}